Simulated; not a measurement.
{"formula": "IrPdGe2", "space_group": "Pmn2_1", "property": "orbital make-up of the electronic states", "method": {"name": "r²SCAN, with Löwdin's projections of the states", "program": "our DFT code", "known_error": "In our tests on 61 crystals, our DFT code and VASP agreed within 0.05 eV on a centre and 1 point on a share nine times in ten, but another choice of orbitals often changes a share by 10 to 60% of itself, and typically moves a centre by 0.1 eV, or by 0.3 for an early metal's d and 0.7 for a metal's p."}, "notes": ["Our DFT code projects the states on free atoms' orbitals, made orthogonal by Löwdin's method, and our own script averages over energy, so counts and shares are approximate.", "A shell's centre is the mean energy of the middle 80% of its filled states, over all its element's atoms, and its marks are the means around their 10% and 90% points. Its count includes its share of the bonds, so a formally empty shell has one too.", "Energies are from the Fermi level, and states are counted down to −12 eV, or −17 for Ge 4s and Ge 4p. A shell may have gaps between its marks, so its centre is a mean and needn't be a level. Weight in a distant band can pull a mark far out, and the centre too.", "Densities of states are of both spins, and are converged to about 5%, except beside narrow peaks and in dips. Those at the Fermi level are averaged over about 0.1 eV, so beside a steep edge they take in its tail.", "The rest of the states lies in shells that aren't named, such as most elements' outer s, or in no orbital, as between the atoms. Most metals' empty p shells aren't projected on, so their neighbours' counts and shares take in part of that weight.", "These states are calculated without spin–orbit coupling, which would split Ir 5d."], "values": {"filled_shells": {"Ir 5d": {"electrons_per_atom": 8.1, "centre_eV": -3.2, "lower_mark_eV": -6.0, "upper_mark_eV": -1.3}, "Pd 4d": {"electrons_per_atom": 9.2, "centre_eV": -4.11, "lower_mark_eV": -6.2, "upper_mark_eV": -2.2}, "Ge 4s": {"electrons_per_atom": 1.4, "centre_eV": -9.28, "lower_mark_eV": -11.4, "upper_mark_eV": -3.4}, "Ge 4p": {"electrons_per_atom": 2.7, "centre_eV": -4.17, "lower_mark_eV": -7.7, "upper_mark_eV": -1.0}}, "states_at_the_fermi_level_per_eV_per_atom": 0.15, "mean_states_per_eV_per_atom_in_ranges_from_the_fermi_level": {"−1.5 to 0 eV": 0.43, "−0.3 to 0 eV": 0.16, "0 to 0.3 eV": 0.19, "0 to 1.5 eV": 0.32}, "shares_at_the_fermi_level_percent": {"Ge 4p": 41, "Ir 5d": 33, "Pd 4d": 12, "Ge 4s": 8, "the rest": 6}, "states_at_the_fermi_level_per_eV_per_atom_of_its_element": {"Ir 5d": 0.2, "Pd 4d": 0.072, "Ge 4s": 0.025, "Ge 4p": 0.12}}, "structure": {"cell": {"a": 3.639, "b": 5.568, "c": 6.231}, "sites": [["Ir", "2a", 0, 0.2489, 0], ["Pd", "2a", 0, 0.7468, 0.1008], ["Ge", "2a", 0, 0.0538, 0.3796], ["Ge", "2a", 0, 0.5644, 0.7157]], "relaxed_in": "r²SCAN", "starting_structure": "a calculated one from the Open Quantum Materials Database"}, "ground_state": {"method": "r²SCAN", "program": "our DFT code", "energy_above_hull_meV_per_atom": 0, "magnetic_order": "none"}, "notes_on_the_results": {"notes": ["Within 1.5 eV of the Fermi level the density of states, per eV and atom and averaged over about 0.1 eV, is highest (0.68) at −1.35 eV. Within 1.5 eV of the Fermi level it is lowest (0.15) at the Fermi level."]}, "run_times": {"this_property": ["Our DFT code, r²SCAN single point with density of states (8 atoms, 420 k-points, 2,376-point k-mesh for the density of states): 35 s on 16 vCPUs (AMD EPYC)."]}}